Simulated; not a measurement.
{"formula": "CaTa2N4", "space_group": "Cmcm", "property": "effective masses", "method": {"name": "r²SCAN without spin–orbit coupling or phonons, as the bare bands' conductivity masses, averaged over each edge's carriers at 300 K", "program": "The DFT code and BoltzTraP2 26.3.1"}, "notes": ["A carrier's mass is the harmonic mean over directions.", "The distance to the next band is the least at one k-point, among the states within 0.1 eV of the edge.", "Coordinates of k are in the reciprocal axes of the conventional cell."], "caution": "Some of these results are doubtful; see the notes after them.", "values": {"electron_mass_mₑ": 0.61, "electron_masses_by_direction_mₑ": {"along a": 0.36, "along c": 0.9, "along b": 1.0}, "electron_density_of_states_mass_mₑ": 0.71, "effective_density_of_conduction_states_at_300_K_per_cm3": 1.5e+19, "conduction_bottom_at": "zone-boundary point k = (0, 1, 0)", "distance_to_the_next_conduction_band_eV": 0.46, "hole_mass_mₑ": 0.66, "hole_masses_by_direction_mₑ": {"along c": 0.51, "along a": 0.6, "along b": 1.1}, "hole_density_of_states_mass_mₑ": 0.61, "effective_density_of_valence_states_at_300_K_per_cm3": 1.2e+19, "valence_top_at": "Γ", "distance_to_the_next_valence_band_eV": 0.35}, "structure": {"cell": {"a": 3.086, "b": 10.281, "c": 10.485}, "sites": [["Ca", "4c", 0, 0.1107, 0.25], ["Ta", "8f", 0, 0.366, 0.0762], ["N", "4a", 0, 0, 0], ["N", "4c", 0, 0.4381, 0.25], ["N", "8f", 0, 0.258, 0.6088]], "relaxed_in": "r²SCAN", "starting_structure": "a calculated one from the Open Quantum Materials Database"}, "ground_state": {"method": "r²SCAN", "program": "dft", "energy_above_hull_meV_per_atom": 0, "magnetic_order": "none"}, "notes_on_the_results": {"notes": ["The gap of these bands, 0.64 eV, is well under HSE06's with spin–orbit coupling, 1.16, so their edges may be other states than the real ones, or have other shapes.", "The remaining notes are on the crystal's structure and ground state.", "At its size, the gap in r²SCAN is typically 20 to 40% too narrow, by our tests, and can be under half the real one."], "on_the_method": {"known_error": "These bands' gap is far from HSE06's, which our tests don't cover, and a light band's mass can then be off by a factor of two or more."}}, "run_times": {"this_property": ["r²SCAN single point with band energies, 6 runs (14 atoms, 180 k-points): from 10 s (bands at 254 k-points) to 15 s (bands at 224 k-points) on 16 vCPUs (AMD EPYC), summing to 73 s.", "BoltzTraP2, band interpolation and Boltzmann transport (14 atoms, 4 bands, 656 irreducible k-points): 28 s on 4 vCPUs (AMD EPYC).", "Together these used 21 vCPU-minutes."]}}